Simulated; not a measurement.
{"formula": "CrSi2", "space_group": "Fddd", "property": "infrared spectrum", "method": {"name": "r²SCAN, from the harmonic vibrations at Γ and the Born charges", "program": "dft", "known_error": "In our tests of r²SCAN on 200 measured infrared and Raman lines of 41 crystals, half of the frequencies were within 1.6% and nine in ten within 7%, soft ones worst, but no intensity was compared with a measurement."}, "notes": ["Only a few kinds of bond are examined in naming a mode's motion, so it may also stretch others.", "The lines are at their harmonic, transverse frequencies. Stability away from Γ wasn't calculated. Intensities are areas, averaged over directions and for a mole of the formula as it's written. A relative one has the largest as 100, and is null where symmetry forbids the line. Brackets give the direction of the field that is absorbed. Only the main shares of the kinetic energy are given.", "The remaining notes are on the crystal's structure and ground state.", "r²SCAN puts the magnetic metals Cr, Fe and Co too low in energy beside many of their compounds, so one that has been made can seem unstable, most of all where that element is among its competing phases.", "In an intermetallic compound, boride, carbide or silicide of a transition metal, the gap in r²SCAN can be too wide as well as too narrow."], "caution": "Some of these results are doubtful; see the notes after them.", "structure": {"origin_choice": 2, "cell": {"a": 4.349, "b": 7.585, "c": 8.412}, "sites": [["Cr", "8a", 0.125, 0.125, 0.125], ["Si", "16f", 0.125, 0.4575, 0.125]], "relaxed_in": "r²SCAN", "starting_structure": "a calculated one from the Alexandria database"}, "values": {"infrared_active_lines": 5, "strongest_line_cm-1": null}, "ground_state": {"method": "r²SCAN", "program": "dft", "energy_above_hull_meV_per_atom": 63, "magnetic_order": "none"}, "notes_on_the_results": {"notes": ["In r²SCAN the gap is only 0.12 eV, under the 0.3 eV that we ask of an infrared spectrum. So the spectrum's numbers are only as calculated, and none but the number of lines counts as a value.", "By symmetry, the optical modes are Ag + 3B1g + 2B2g + 3B3g, seen in Raman spectra alone; 2B1u + B2u + 2B3u, seen in infrared spectra alone; and Au, seen in neither.", "The second strongest line, at 373 cm⁻¹, is 95% as strong as the strongest, so a small error could make them change places.", "The Born charges, as means over directions and each element's atoms, are −8.00 for Cr and 4.00 for Si. A line's dipole needn't follow from the mean Born charges, since their principal values run from 2.92 to 4.97 for Si.", "The remaining notes are on the crystal's structure and ground state.", "The crystal lies 63 meV per atom above another structure of this formula, one from the Materials Project in space group I4/mmm.", "Another structure of this formula, a measured one (COD 1532201) in space group P6_422, lies 42 meV per atom below the crystal."]}, "run_times": {"this_property": ["r²SCAN DFPT Γ-point phonons, permittivity and Born charges with their ground state (6 atoms, 9×9×9 k-mesh, further k-points of its own for the field's response): 23 s on 16 vCPUs (AMD EPYC)."]}}